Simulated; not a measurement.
{"formula": "CePt3B", "space_group": "P4mm", "property": "Bader charges", "method": {"name": "r²SCAN, with Bader's analysis of the density", "program": "our DFT code", "known_error": "In our tests on over 100 crystals, our DFT code's and VASP's mean charges of an element differed by 0.01 e in the median, and by about 0.3 e at most, in perchlorates, where our DFT code's match a calculation with all the electrons."}, "notes": ["Sites are numbered by element in the order of the structure's list, and are given only where an element's atoms differ by 0.05 e or more.", "A Bader charge is not an oxidation state: in a salt it's usually smaller, and in an alloy it also counts how the atoms share the space.", "Our own script averages the atoms' charges, and gives any maximum of the density on a bond between two like atoms of a non-metal or metalloid to those atoms.", "Electrons between the atoms, as in an electride, count as an atom's unless the density has a maximum there.", "The values leave out spin–orbit coupling.", "The remaining notes are on the crystal's structure and ground state.", "r²SCAN leaves the 4f electron of trivalent Ce at the Fermi level, which can make an insulator a metal. A partly filled 4f shell has several states in r²SCAN, and a calculation can end in one that is up to 0.1 eV per atom above the lowest.", "r²SCAN can give a metal moments that are too large, or that the real one lacks, and can choose the wrong order."], "caution": "The crystal's structure or ground state is in some doubt; see the notes after the results.", "structure": {"cell": {"a": 3.999, "c": 5.135}, "sites": [["Ce", "1a", 0, 0, 0], ["Pt", "1b", 0.5, 0.5, 0.1224], ["Pt", "2c", 0.5, 0, 0.5215], ["B", "1b", 0.5, 0.5, 0.7109]], "relaxed_in": "r²SCAN", "starting_structure": "a calculated one from the Materials Project"}, "values": {"mean_charges_e": {"Ce": 1.7, "Pt": -0.67, "B": 0.31}, "charges_of_unlike_sites_e": {"Pt1": -0.88, "Pt2": -0.57}, "mean_basin_volumes_Å3": {"Ce": 17.5, "Pt": 19.2, "B": 6.9}}, "ground_state": {"method": "r²SCAN", "program": "our DFT code", "energy_above_hull_meV_per_atom": 0, "magnetic_order": "ferromagnetic", "kind_of_order_is_decided_in_this_method": false}, "notes_on_the_results": {"notes": ["The remaining notes are on the crystal's structure and ground state.", "The magnetic order is undecided, since the lowest states are too close to rank with confidence."]}, "run_times": {"this_property": ["Our DFT code, r²SCAN single point with Bader charges (5 atoms, 1,200 k-points, spin-polarised): 2.0 min on 4 vCPUs (AMD EPYC)."]}}